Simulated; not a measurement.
{"formula": "MgPtAs", "space_group": "F-43m", "property": "Bader charges", "method": {"name": "r²SCAN, with Bader's analysis of the density", "program": "our DFT code", "known_error": "In our tests on over 100 crystals, our DFT code's and VASP's mean charges of an element differed by 0.01 e in the median, and by about 0.3 e at most, in perchlorates, where our DFT code's match a calculation with all the electrons."}, "notes": ["A Bader charge is not an oxidation state: in a salt it's usually smaller, and in an alloy it also counts how the atoms share the space.", "Our own script averages the atoms' charges, and gives any maximum of the density on a bond between two like atoms of a non-metal or metalloid to those atoms.", "Electrons between the atoms, as in an electride, count as an atom's unless the density has a maximum there.", "The values leave out spin–orbit coupling."], "values": {"mean_charges_e": {"Mg": 1.63, "Pt": -1.39, "As": -0.24}, "mean_basin_volumes_Å3": {"Mg": 5.8, "Pt": 27.3, "As": 22.5}}, "structure": {"cell": {"a": 6.06}, "sites": [["Mg", "4a", 0, 0, 0], ["Pt", "4c", 0.25, 0.25, 0.25], ["As", "4b", 0.5, 0.5, 0.5]], "relaxed_in": "r²SCAN", "starting_structure": "a calculated one from the Alexandria database"}, "ground_state": {"method": "r²SCAN", "program": "our DFT code", "energy_above_hull_meV_per_atom": 95, "magnetic_order": "none"}, "run_times": {"this_property": ["Our DFT code, r²SCAN single point with Bader charges (3 atoms, 16×16×16 k-mesh): 10 s on 4 vCPUs (Intel Xeon)."]}}